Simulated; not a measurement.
{"formula": "Sc2Ir3Al", "space_group": "Cmmm", "property": "electric field gradients and quadrupole couplings", "method": {"name": "r²SCAN", "program": "dft", "known_error": "These runs use's own PAW data, which differ from the ground state's."}, "notes": ["The gradients are for atoms at rest. Vzz is the tensor's principal value of largest size. A coupling is the size of eQVzz/h, for the isotope's tabulated quadrupole moment Q (Stone, IAEA, INDC(NDS)-0833, 2021). A site's number counts its element's sites in the structure's order.", "Spin–orbit coupling is left out, which can move the gradients at and beside Ir. In our tests it moved some heavy elements' by next to nothing, and Bi's in Bi₂Se₃ by over half."], "caution": "Some of these results are doubtful; see the notes after them.", "values": {"sites": {"Sc": {"Vzz_1e21_V_per_m2": 0.34, "asymmetry": 0.26, "isotope": "45Sc", "quadrupole_coupling_size_MHz": 1.82, "highest_NQR_line_MHz": 0.386}, "Ir1": {"Vzz_1e21_V_per_m2": -10.2, "asymmetry": 0.16, "Vzz_axis": "along a", "isotope": "191Ir", "quadrupole_coupling_size_MHz": 202, "highest_NQR_line_MHz": 101}, "Ir2": {"Vzz_1e21_V_per_m2": -5.27, "asymmetry": 0.66, "Vzz_axis": "along b", "isotope": "191Ir", "quadrupole_coupling_size_MHz": 104, "highest_NQR_line_MHz": 55.6}, "Al": {"Vzz_1e21_V_per_m2": 0.9, "asymmetry": 0.88, "isotope": "27Al", "quadrupole_coupling_size_MHz": 3.18, "highest_NQR_line_MHz": 0.856}}}, "structure": {"cell": {"a": 4.428, "b": 13.272, "c": 3.159}, "sites": [["Sc", "4i", 0, 0.3357, 0], ["Ir", "2c", 0.5, 0, 0.5], ["Ir", "4j", 0, 0.1609, 0.5], ["Al", "2a", 0, 0, 0]], "relaxed_in": "r²SCAN", "starting_structure": "a calculated one from the Alexandria database"}, "ground_state": {"method": "r²SCAN", "program": "dft", "energy_above_hull_meV_per_atom": 29, "magnetic_order": "none"}, "notes_on_the_results": {"notes": ["By Löwdin's projections in the DFT code, Ir1's d orbitals hold 8.13 electrons, and dxy + dx²−y² − (dxz + dyz)/2 − dz² is +0.01, with z along the axis of Vzz; Ir2's d orbitals hold 8.11 electrons, and dxy + dx²−y² − (dxz + dyz)/2 − dz² is 0.00, with z along the axis of Vzz. These counts move charge from anions to cations, so they compare only between sites with like neighbours, and to about 0.03 electron. A positive imbalance makes Vzz more positive, but uneven p orbitals, which aren't counted, often outweigh it.", "The gradient at Ir1 and Ir2 is less sure than the known error says.", "At Sc and Al, a coarser mesh of k-points may change the gradient by up to a quarter, or by 0.04 × 10²¹ V/m² where it is small.", "Where the asymmetry is near 1, Vzz's sign and axis say little."]}, "run_times": {"this_property": ["r²SCAN single point with electric field gradients (6 atoms, 4,160 k-points): 90 s on 4 vCPUs (Intel Xeon).", "r²SCAN single point with electric field gradients on a coarser k-mesh as a check (6 atoms, 1,950 k-points): 38 s on 4 vCPUs (Intel Xeon).", "r²SCAN single point (6 atoms, 972 k-points): 22 s on 4 vCPUs (AMD EPYC).", "Together these used 10 vCPU-minutes."]}}